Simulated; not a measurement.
{"material": "amorphous Zn₀.₉Ga₀.₁O₁.₀₅ on 4H-SiC", "family": "amorphous insulators on GaN and silicon carbide", "design": {"channel": "4H-SiC", "host": "Zn", "guest": "Ga", "share": 0.1, "nitrogen": 0}, "what": "one cell of amorphous Zn₀.₉Ga₀.₁O₁.₀₅", "formula": "Ga6Zn58O67", "method": "Quenched from the melt with the learned potential PET-MAD, which also gave the vibrations, and relaxed with its cell in r²SCAN (our DFT code). The gap with vibrations is from one snapshot, so its difference from the gap at rest is noisy. A gap is at Γ. It passes over one filled level for every 20 anions, and up to as many empty ones that are spread over fewer than ten atoms. The optical permittivity is from r²SCAN in VASP.", "check_against_measurements": {"summary": "Barriers for holes were compared with 18 photoemission values from three groups, mostly of simple oxides on GaN. A change of insulator within one group's values was 0.63 eV off, against 1.03 eV for predicting no change, but among the metal oxides alone it was hardly better than predicting no change. Barriers for electrons failed the same check (1.6 eV off, no better than no change), and oxynitrides, the interface's own dipole and the other properties are unchecked.", "properties": {"barrier for holes": {"bar": "missed, with an error in a change of 0.63 eV, where 0.5 was allowed and predicting no change gives 1.03", "least_change_taken_as_resolved": "0.65 eV"}}, "failed": {"barrier for electrons": "an error in a change of 1.63 eV, against a bar of 0.50 and 1.60 for predicting no change"}}, "known_limit": "Against 12 measured cases on GaN and SiC, ten of this method's conduction edges were within about 0.8 eV, as often high as low. MgO's was about 3 eV too low, and that of an oxide of Al and Ti 1.5 eV too high. So a change in the barrier for electrons between insulators was no better than predicting none.", "caveats": ["By our own rule, a cell is partly crystallised if its cations' strongest Bragg peak is over half a perfect crystal's. Glassy ones have 0.15 to 0.4 of it, and some lie between.", "The hybrid's gaps of these glasses can miss those of real films by about 2 eV either way. Silica's is 9.9 eV against a measured 8.9 (Afanas'ev and Stesmans, 2000), and MgO's barriers on GaN are 2.3 eV for holes and 0.1 for electrons, against a measured 1.2 and 2.8 (Supardan and colleagues, 2019)."], "quench_ps": 15.0, "partly_crystallised": false, "density_g_cm3": 5.556, "optical_permittivity_zz": 4.453, "gap_ev": {"r2scan": 1.17, "hse06": 2.359, "dielectric_dependent_pbe0": 2.835, "dielectric_dependent_pbe0_with_vibrations": 2.721}, "cations": {"Ga": {"anions_around": 4.5, "median_bond_angstrom": 1.895}, "Zn": {"anions_around": 4.034, "median_bond_angstrom": 1.99}}, "largest_force_left_ev_angstrom": 0.042, "structure_from_learned_potential": {"lattice_angstrom": [[11.711, 0.0, 0.0], [0.0, 11.711, 0.0], [0.0, 0.0, 11.711]], "sites_fractional": [["Zn", 0.2709, 0.8626, 0.2351], ["Zn", 0.7499, 0.2025, 0.2263], ["Zn", 0.7261, 0.5727, 0.9944], ["O", 0.0506, 0.3583, 0.3293], ["O", 0.6754, 0.6454, 0.1361], ["Ga", 0.6083, 0.9076, 0.8843], ["Zn", 0.1123, 0.4059, 0.7445], ["Ga", 0.5653, 0.8124, 0.6401], ["Zn", 0.0311, 0.2205, 0.2259], ["O", 0.1644, 0.7631, 0.6403], ["O", 0.7825, 0.978, 0.4579], ["Zn", 0.1827, 0.9303, 0.6411], ["O", 0.1066, 0.6046, 0.4497], ["O", 0.4914, 0.4549, 0.7718], ["O", 0.1279, 0.6928, 0.932], ["O", 0.2347, 0.2717, 0.164], ["O", 0.2963, 0.7635, 0.3597], ["O", 0.9365, 0.8131, 0.8248], ["Zn", 0.6546, 0.5074, 0.2433], ["Zn", 0.7811, 0.7775, 0.8132], ["Ga", 0.0082, 0.0997, 0.6828], ["O", 0.8578, 0.4808, 0.4766], ["Zn", 0.5228, 0.2634, 0.2612], ["O", 0.779, 0.2119, 0.5711], ["O", 0.4933, 0.1716, 0.1176], ["Zn", 0.8197, 0.7111, 0.1884], ["Zn", 0.866, 0.6433, 0.417], ["O", 0.2715, 0.9826, 0.5173], ["O", 0.5079, 0.4276, 0.2283], ["Zn", 0.6021, 0.0078, 0.447], ["O", 0.5702, 0.3595, 0.5718], ["Zn", 0.621, 0.2237, 0.5025], ["O", 0.669, 0.8798, 0.736], ["Zn", 0.889, 0.9843, 0.8819], ["Zn", 0.1676, 0.0063, 0.9068], ["Zn", 0.0203, 0.5588, 0.9752], ["Zn", 0.746, 0.0552, 0.6505], ["Zn", 0.2618, 0.1971, 0.7474], ["O", 0.7373, 0.6283, 0.837], ["O", 0.3428, 0.9793, 0.1527], ["Zn", 0.3081, 0.613, 0.2585], ["Zn", 0.5247, 0.1335, 0.741], ["O", 0.3988, 0.2019, 0.6512], ["O", 0.4281, 0.2782, 0.398], ["Zn", 0.8399, 0.2891, 0.7008], ["Zn", 0.7354, 0.8895, 0.3181], ["O", 0.5216, 0.788, 0.94], ["O", 0.5917, 0.0701, 0.6032], ["O", 0.9366, 0.6087, 0.2704], ["Zn", 0.364, 0.2517, 0.0503], ["Zn", 0.7517, 0.9664, 0.1048], ["Zn", 0.9965, 0.7783, 0.6767], ["O", 0.5135, 0.0304, 0.8919], ["Ga", 0.4287, 0.3648, 0.6498], ["Zn", 0.61, 0.1543, 0.9928], ["Zn", 0.8646, 0.1301, 0.454], ["O", 0.2162, 0.1936, 0.4203], ["Zn", 0.0908, 0.284, 0.4796], ["O", 0.6382, 0.1668, 0.3455], ["O", 0.0099, 0.9445, 0.6316], ["Zn", 0.6343, 0.5408, 0.7404], ["O", 0.4205, 0.8056, 0.6995], ["O", 0.8647, 0.0838, 0.758], ["Zn", 0.2804, 0.311, 0.3185], ["O", 0.9344, 0.6955, 0.0496], ["O", 0.7514, 0.908, 0.9472], ["Zn", 0.465, 0.446, 0.4085], ["O", 0.2979, 0.479, 0.35], ["Zn", 0.0848, 0.5147, 0.3089], ["Ga", 0.0142, 0.8012, 0.9648], ["O", 0.098, 0.0673, 0.2398], ["Zn", 0.1889, 0.4119, 0.0778], ["Zn", 0.048, 0.6852, 0.1808], ["O", 0.0262, 0.9589, 0.9741], ["O", 0.3271, 0.6299, 0.8127], ["O", 0.3766, 0.4964, 0.5688], ["Zn", 0.0107, 0.2921, 0.9232], ["O", 0.1373, 0.8165, 0.1466], ["O", 0.7695, 0.3863, 0.2221], ["O", 0.8597, 0.8827, 0.2002], ["O", 0.5849, 0.6533, 0.6257], ["Zn", 0.3394, 0.4682, 0.861], ["Zn", 0.7055, 0.4511, 0.537], ["O", 0.6178, 0.2232, 0.8433], ["O", 0.9036, 0.7281, 0.5528], ["O", 0.5476, 0.8367, 0.486], ["O", 0.1639, 0.5593, 0.1605], ["O", 0.2881, 0.8682, 0.9266], ["Zn", 0.2208, 0.1021, 0.1401], ["Zn", 0.922, 0.8868, 0.4938], ["O", 0.7672, 0.437, 0.7054], ["O", 0.0214, 0.5647, 0.7342], ["Zn", 0.2277, 0.5007, 0.5029], ["Zn", 0.6141, 0.6846, 0.4462], ["Zn", 0.8715, 0.529, 0.796], ["Zn", 0.1494, 0.7621, 0.4593], ["O", 0.887, 0.2052, 0.3144], ["O", 0.1583, 0.0722, 0.7505], ["Zn", 0.3648, 0.1376, 0.4794], ["Zn", 0.1354, 0.0456, 0.4203], ["Zn", 0.3852, 0.8827, 0.4477], ["O", 0.0589, 0.8901, 0.3938], ["O", 0.5953, 0.4756, 0.9954], ["Zn", 0.3846, 0.996, 0.9905], ["O", 0.4519, 0.0217, 0.3781], ["Zn", 0.5488, 0.7569, 0.1125], ["O", 0.9975, 0.2685, 0.763], ["Zn", 0.8611, 0.3806, 0.0922], ["Zn", 0.9938, 0.54, 0.5651], ["O", 0.6138, 0.5278, 0.4086], ["Zn", 0.2512, 0.7301, 0.0403], ["Zn", 0.1634, 0.6595, 0.7713], ["O", 0.0162, 0.1442, 0.5306], ["O", 0.2705, 0.1229, 0.9714], ["Zn", 0.4185, 0.6217, 0.664], ["O", 0.3497, 0.4112, 0.0113], ["O", 0.7412, 0.7313, 0.353], ["Zn", 0.0156, 0.9265, 0.2272], ["O", 0.1145, 0.4307, 0.9249], ["Zn", 0.8817, 0.3756, 0.3504], ["Zn", 0.4637, 0.5046, 0.09], ["Zn", 0.4943, 0.0251, 0.2183], ["O", 0.392, 0.672, 0.1219], ["O", 0.869, 0.4772, 0.9613], ["Ga", 0.3895, 0.7753, 0.8499], ["O", 0.6088, 0.9029, 0.1869], ["O", 0.9862, 0.2787, 0.0774], ["O", 0.7413, 0.1269, 0.0832], ["O", 0.1079, 0.4112, 0.5778], ["O", 0.2781, 0.3591, 0.7509], ["Zn", 0.5842, 0.3686, 0.8848]]}, "structure_after_r2scan": {"lattice_angstrom": [[11.684, -0.082, 0.024], [-0.082, 11.61, -0.009], [0.024, -0.009, 11.639]], "sites_fractional": [["Zn", 0.2848, 0.857, 0.2218], ["Zn", 0.7456, 0.2162, 0.232], ["Zn", 0.7505, 0.5845, 0.9924], ["O", 0.0521, 0.3617, 0.3199], ["O", 0.6687, 0.6433, 0.1278], ["Ga", 0.6216, 0.8976, 0.8834], ["Zn", 0.1208, 0.3858, 0.7397], ["Ga", 0.5486, 0.8564, 0.6309], ["Zn", 0.0122, 0.2196, 0.2156], ["O", 0.1698, 0.7583, 0.6412], ["O", 0.7738, 0.976, 0.4656], ["Zn", 0.1968, 0.9277, 0.6507], ["O", 0.104, 0.6001, 0.4577], ["O", 0.5014, 0.4559, 0.7923], ["O", 0.1153, 0.6923, 0.9295], ["O", 0.2436, 0.2728, 0.1662], ["O", 0.2898, 0.7649, 0.3606], ["O", 0.9191, 0.8009, 0.8128], ["Zn", 0.6604, 0.5171, 0.2553], ["Zn", 0.7844, 0.7473, 0.7232], ["Ga", 0.0166, 0.102, 0.6837], ["O", 0.8601, 0.4808, 0.4862], ["Zn", 0.5173, 0.262, 0.262], ["O", 0.7499, 0.194, 0.5749], ["O", 0.4943, 0.1794, 0.1104], ["Zn", 0.8116, 0.7163, 0.1951], ["Zn", 0.8632, 0.6475, 0.4322], ["O", 0.2646, 0.986, 0.514], ["O", 0.5182, 0.4266, 0.2295], ["Zn", 0.5877, 0.0213, 0.4392], ["O", 0.5711, 0.3677, 0.589], ["Zn", 0.6091, 0.2435, 0.4948], ["O", 0.6761, 0.8766, 0.7315], ["Zn", 0.881, 0.9712, 0.8644], ["Zn", 0.1635, 0.0111, 0.9091], ["Zn", 0.038, 0.5487, 0.9897], ["Zn", 0.7373, 0.0282, 0.6375], ["Zn", 0.2803, 0.1914, 0.771], ["O", 0.7405, 0.624, 0.8267], ["O", 0.3335, 0.998, 0.1512], ["Zn", 0.3113, 0.6199, 0.2491], ["Zn", 0.5291, 0.1253, 0.7395], ["O", 0.4062, 0.2035, 0.6547], ["O", 0.4332, 0.2873, 0.4085], ["Zn", 0.8101, 0.2427, 0.7273], ["Zn", 0.722, 0.8881, 0.3239], ["O", 0.5259, 0.7757, 0.9284], ["O", 0.5663, 0.023, 0.6102], ["O", 0.9351, 0.6165, 0.2836], ["Zn", 0.3537, 0.2418, 0.0409], ["Zn", 0.7549, 0.9779, 0.1105], ["Zn", 0.0086, 0.7823, 0.675], ["O", 0.5221, 0.0223, 0.8937], ["Ga", 0.4281, 0.3742, 0.6635], ["Zn", 0.6161, 0.1554, 0.9826], ["Zn", 0.8561, 0.1357, 0.4612], ["O", 0.2237, 0.1862, 0.3948], ["Zn", 0.0936, 0.2762, 0.4593], ["O", 0.6319, 0.1679, 0.3492], ["O", 0.0162, 0.9447, 0.6273], ["Zn", 0.5981, 0.5851, 0.7611], ["O", 0.405, 0.8259, 0.6961], ["O", 0.8624, 0.0787, 0.7433], ["Zn", 0.2899, 0.3272, 0.3187], ["O", 0.921, 0.7001, 0.0587], ["O", 0.7541, 0.9183, 0.957], ["Zn", 0.4707, 0.456, 0.4185], ["O", 0.3096, 0.4913, 0.3493], ["Zn", 0.081, 0.5219, 0.3092], ["Ga", 0.9914, 0.7937, 0.9535], ["O", 0.0798, 0.0721, 0.2533], ["Zn", 0.2105, 0.4181, 0.086], ["Zn", 0.0398, 0.6946, 0.1845], ["O", 0.0205, 0.9514, 0.9596], ["O", 0.3266, 0.6353, 0.8124], ["O", 0.3801, 0.5082, 0.5762], ["Zn", 0.0188, 0.2906, 0.9295], ["O", 0.133, 0.8245, 0.1526], ["O", 0.7704, 0.3956, 0.2241], ["O", 0.8513, 0.8896, 0.2102], ["O", 0.5725, 0.6832, 0.6317], ["Zn", 0.3426, 0.4751, 0.8707], ["Zn", 0.7146, 0.4478, 0.561], ["O", 0.6467, 0.2076, 0.8254], ["O", 0.8746, 0.7363, 0.5775], ["O", 0.5369, 0.8407, 0.4702], ["O", 0.1589, 0.5636, 0.1581], ["O", 0.2869, 0.8761, 0.925], ["Zn", 0.237, 0.1123, 0.2275], ["Zn", 0.9144, 0.8902, 0.4988], ["O", 0.7737, 0.406, 0.722], ["O", 0.0299, 0.5428, 0.7306], ["Zn", 0.2337, 0.5044, 0.5023], ["Zn", 0.6089, 0.6882, 0.4583], ["Zn", 0.8765, 0.5131, 0.7962], ["Zn", 0.1476, 0.7611, 0.456], ["O", 0.8799, 0.2136, 0.3237], ["O", 0.1648, 0.0673, 0.7465], ["Zn", 0.359, 0.1411, 0.4869], ["Zn", 0.1194, 0.0356, 0.4307], ["Zn", 0.3769, 0.8895, 0.4352], ["O", 0.0453, 0.878, 0.3961], ["O", 0.6683, 0.4179, 0.9915], ["Zn", 0.3838, 0.0067, 0.9882], ["O", 0.4386, 0.0336, 0.3671], ["Zn", 0.5426, 0.7577, 0.1094], ["O", 0.009, 0.2547, 0.7691], ["Zn", 0.8202, 0.3661, 0.0653], ["Zn", 0.0029, 0.51, 0.5666], ["O", 0.6205, 0.5288, 0.4222], ["Zn", 0.2347, 0.749, 0.033], ["Zn", 0.1602, 0.6471, 0.7717], ["O", 0.0145, 0.1447, 0.5273], ["O", 0.2856, 0.1338, 0.9323], ["Zn", 0.3993, 0.6544, 0.6484], ["O", 0.3725, 0.4114, 0.0171], ["O", 0.7374, 0.7275, 0.3575], ["Zn", 0.0115, 0.9251, 0.2279], ["O", 0.1337, 0.4212, 0.9354], ["Zn", 0.8838, 0.3875, 0.3448], ["Zn", 0.5271, 0.4275, 0.0681], ["Zn", 0.4946, 0.0292, 0.2076], ["O", 0.3728, 0.7235, 0.1319], ["O", 0.8892, 0.4851, 0.961], ["Ga", 0.388, 0.7832, 0.8488], ["O", 0.6043, 0.9044, 0.1894], ["O", 0.9552, 0.2706, 0.0722], ["O", 0.734, 0.1382, 0.091], ["O", 0.1265, 0.3931, 0.5697], ["O", 0.2882, 0.3617, 0.757], ["Zn", 0.6435, 0.373, 0.8324]]}, "run_times": ["r²SCAN and HSE06 on the channel's crystal in our DFT code (8 atoms): 8 s on 16 vCPUs (Intel Xeon).", "melt, quench and vibrations of the glass with PET-MAD, 6 runs (131 atoms): 1,532 to 5,170 s each on 4 vCPUs (AMD EPYC, Intel Xeon).", "r²SCAN relaxation of the glass in our DFT code, 6 runs (131 atoms): 187 to 1,003 s each on 16 vCPUs (AMD EPYC, Intel Xeon).", "levels of the glass in our DFT code, once with HSE06 and twice with dielectric-dependent PBE0, 6 runs (131 atoms): 828 to 1,138 s each on 16 vCPUs (Intel Xeon).", "melt and quench of the insulator on the channel with PET-MAD, 10 runs (309 atoms): 700 to 1,623 s each on 16 vCPUs (AMD EPYC, Intel Xeon).", "r²SCAN relaxation of the stack in our DFT code, 10 runs (405 atoms): 390 to 910 s each on 16 vCPUs (AMD EPYC, Intel Xeon)."]}